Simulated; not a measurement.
{"formula": "CuVO3", "space_group": "R-3", "property": "lattice thermal conductivity", "of": {"temperature_K": 300}, "method": {"name": "the phonons' Boltzmann equation with three-phonon, four-phonon and isotope scattering, and wave-like tunnelling between branches, on forces from r²SCAN", "program": "The DFT code, phono3py 4.13 and FourPhonon 1.3, with our own scripts for the force constants", "known_error": "In our test of r²SCAN near 300 K on 44 crystals that are bonded in three dimensions, it lay typically 13% above single crystals' measured values and 50% above polycrystals', and one in ten was off by a factor of 2."}, "notes": ["The crystal is taken as perfectly ordered, and any mixing of its elements on one kind of site, as in a solid solution, would usually lower the conductivity, and greatly if their masses differ widely.", "The conductivity is a mean over directions, for the perfect lattice as it is at 0 K, whether or not that survives to this temperature.", "The force constants were fitted to the forces in 142 randomly displaced supercells, with Born charges found by perturbation theory with r²SCAN.", "The strongest bonds set the cubic forces' share, which says little of a loosely held atom.", "The carriers' medians are weighted by the heat that each mode carries, and that of the free path needn't be the product of the other two. These medians follow whichever modes still carry the heat, so more scattering can raise them.", "Branches are counted from the lowest at each wavevector.", "The phonons' mesh has 1,089 wavevectors, and a listed mode's share of the heat is that of all its equivalent wavevectors together. The modes nearest Γ also stand for the longer waves that the mesh misses, so their shares, and those of the lowest frequencies, depend on the mesh. The four-phonon rates are sampled at random, so the lifetime and share of a mode that is scattered mostly that way can be far off.", "Tunnelling between branches is in the conductivity, and is left out of the shares of the heat and of the medians. Tunnelling isn't calculated again for any figure in grains, with one isotope or without four-phonon scattering.", "The grains' walls are taken to scatter every phonon.", "Wavevectors q are in the reciprocal axes of the conventional cell.", "The remaining notes are on the crystal's structure and ground state.", "r²SCAN puts Cu's and Ag's filled d levels too high, so such a compound's gap is typically 0.8 to 1.5 eV too narrow, and can close."], "structure": {"cell": {"a": 4.929, "c": 14.057}, "sites": [["Cu", "6c", 0, 0, 0.1415], ["V", "6c", 0, 0, 0.3552], ["O", "18f", 0.0078, 0.37, 0.9237]], "relaxed_in": "r²SCAN", "starting_structure": "a calculated one from the Materials Project"}, "values": {"conductivity_W_per_m_K": 4.1, "conductivity_by_axis_W_per_m_K": {"a": 4.8, "b": 4.8, "c": 2.8}, "isotopically_pure_conductivity_W_per_m_K": 4.1, "conductivity_in_100_nm_grains_W_per_m_K": 3.2, "lattice_thermal_diffusivity_mm2_per_s": 1.3, "isochoric_heat_capacity_MJ_per_m3_K": 3.24, "heat_carriers": {"median_free_path_nm": 17, "median_speed_km_per_s": 3.3, "median_lifetime_ps": 4.9, "percent_of_heat_capacity_that_carries_half_the_heat": 0.8}, "frequency_below_which_heat_is_carried_cm-1": {"50%": 65, "90%": 247}, "percent_of_heat_by_frequency_cm-1": {"0 to 50": 30, "50 to 100": 45, "100 to 150": 7, "150 to 200": 4, "200 to 250": 3, "250 to 300": 2, "300 to 350": 3, "350 to 400": 1, "over 400": 4}, "percent_of_heat_by_branch": {"1": 19, "2": 38, "3": 22, "4": 1, "5": 1, "6": 2, "7 to 30": 17}, "modes_that_carry_the_most_heat": [{"branch": 3, "at": "q = (1/11, 0, 0)", "equivalent_wavevectors": 6, "frequency_cm-1": 52, "speed_km_per_s": 7.0, "lifetime_ps": 16, "percent_of_heat": 8.3}, {"branch": 2, "at": "q = (1/11, 0, 0)", "equivalent_wavevectors": 6, "frequency_cm-1": 26, "speed_km_per_s": 3.6, "lifetime_ps": 41, "percent_of_heat": 5.8}, {"branch": 2, "at": "q = (0, 1/11, 1/3)", "equivalent_wavevectors": 6, "frequency_cm-1": 38, "speed_km_per_s": 3.5, "lifetime_ps": 32, "percent_of_heat": 4.1}, {"branch": 2, "at": "q = (1/11, 0, 1/3)", "equivalent_wavevectors": 6, "frequency_cm-1": 37, "speed_km_per_s": 3.5, "lifetime_ps": 27, "percent_of_heat": 3.4}, {"branch": 3, "at": "q = (0, 0, 1/3)", "equivalent_wavevectors": 2, "frequency_cm-1": 49, "speed_km_per_s": 5.9, "lifetime_ps": 16, "percent_of_heat": 2.6}, {"branch": 3, "at": "q = (1/11, 0, 1/3)", "equivalent_wavevectors": 6, "frequency_cm-1": 65, "speed_km_per_s": 6.1, "lifetime_ps": 6.5, "percent_of_heat": 2.5}, {"branch": 2, "at": "q = (1/11, 1/11, 0)", "equivalent_wavevectors": 6, "frequency_cm-1": 45, "speed_km_per_s": 3.5, "lifetime_ps": 18, "percent_of_heat": 1.9}, {"branch": 2, "at": "q = (2/11, −1/11, 1/3)", "equivalent_wavevectors": 6, "frequency_cm-1": 49, "speed_km_per_s": 3.4, "lifetime_ps": 20, "percent_of_heat": 1.8}], "heat_capacity_weighted_anharmonic_linewidth_percent_of_frequency": 3.8, "cubic_forces_at_classical_thermal_displacements_percent_of_harmonic": 16, "four_phonon_percent_of_heat_carrying_phonons_scattering": 18, "tunnelling_percent_of_conductivity": 13}, "ground_state": {"method": "r²SCAN", "program": "dft", "energy_above_hull_meV_per_atom": 0, "magnetic_order": "none"}, "notes_on_the_results": {"notes": ["The conductivity would be 21% higher without four-phonon scattering, and 1% lower in the relaxation-time approximation.", "Our own correction for the longest sound waves, which phono3py's mesh samples poorly, gives 11% of the conductivity.", "A separate calculation of its harmonic spectrum, by frozen waves, found no imaginary mode at its own wavevectors."]}, "run_times": {"this_property": ["Drawing of randomly displaced supercells: 1 s on 4 vCPUs (Intel Xeon).", "r²SCAN single point, 70 runs: from 11 s (40 atoms, 24 k-points) to 56 s (50 atoms, 16 k-points) on 16 vCPUs, summing to 25 min.", "r²SCAN single point, 76 runs: from 11 s (30 atoms, 18 k-points) to 73 s (40 atoms, 16 k-points) on 4 vCPUs, summing to 39 min.", "r²SCAN DFPT permittivity and Born charges with their ground state (10 atoms, 432 k-points, 576-point k-mesh for the field's response in a reduced basis): 6.5 min on 16 vCPUs (AMD EPYC).", "phono3py and FourPhonon, phonon Boltzmann transport with three-phonon scattering and randomly sampled four-phonon processes, after a fit of force constants to given forces (10 atoms, 1,089 three-phonon q-points): 3.4 min on 16 vCPUs (AMD EPYC).", "Together these used 12 vCPU-hours."]}}